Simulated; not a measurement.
{"formula": "Sc2MgGaC", "space_group": "P4/mmm", "property": "electric field gradients and quadrupole couplings", "method": {"name": "r²SCAN", "program": "dft", "known_error": "In our tests on 74 crystals, 83 quadrupole couplings of various elements lay typically 10% from the measured ones, and within 25% four times in five, though small ones can be far off."}, "notes": ["The gradients are for atoms at rest. Vzz is the tensor's principal value of largest size. A coupling is the size of eQVzz/h, for the isotope's tabulated quadrupole moment Q (Stone, IAEA, INDC(NDS)-0833, 2021)."], "caution": "Some of these results are doubtful; see the notes after them.", "values": {"sites": {"Sc": {"Vzz_1e21_V_per_m2": -11.7, "asymmetry": 0.06, "isotope": "45Sc", "quadrupole_coupling_size_MHz": 62.2, "highest_NQR_line_MHz": 13.3}, "Mg": {"Vzz_1e21_V_per_m2": -3.91, "asymmetry": 0.0, "isotope": "25Mg", "quadrupole_coupling_size_MHz": 18.8, "highest_NQR_line_MHz": 5.65}, "Ga": {"Vzz_1e21_V_per_m2": -4.29, "asymmetry": 0.0, "Vzz_axis": "along c", "isotope": "69Ga", "quadrupole_coupling_size_MHz": 17.7, "highest_NQR_line_MHz": 8.87}, "C": {"Vzz_1e21_V_per_m2": 2.3, "asymmetry": 0.0}}}, "structure": {"cell": {"a": 4.48, "c": 4.319}, "sites": [["Sc", "2e", 0, 0.5, 0.5], ["Mg", "1a", 0, 0, 0], ["Ga", "1c", 0.5, 0.5, 0], ["C", "1b", 0, 0, 0.5]], "relaxed_in": "r²SCAN", "starting_structure": "a calculated one from the Alexandria database"}, "ground_state": {"method": "r²SCAN", "program": "dft", "energy_above_hull_meV_per_atom": 68, "magnetic_order": "none"}, "notes_on_the_results": {"notes": ["By Löwdin's projections, Ga's p orbital along the axis of Vzz holds 1.01 electrons, and the two across it 1.00 each on average. These counts move charge from anions to cations, so they compare only between sites with like neighbours, and to about 0.03 electron. In our tests an imbalance of under 0.2 electron followed the gradient poorly.", "At Sc, Mg and C, a coarser mesh of k-points may change the gradient by up to a quarter, or by 0.04 × 10²¹ V/m² where it is small."]}, "run_times": {"this_property": ["r²SCAN single point with electric field gradients, 2 runs (5 atoms): 14 s (2,000 k-points) and 24 s (4,212 k-points) on 4 vCPUs (AMD EPYC).", "r²SCAN single point (5 atoms, 1,008 k-points): 9 s on 4 vCPUs (AMD EPYC).", "Together these used 3.1 vCPU-minutes."]}}